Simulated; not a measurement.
{"formula": "V2O2F3", "space_group": "P-1", "property": "band gap", "method": {"name": "HSE06, without phonons or spin–orbit coupling", "program": "dft", "known_error": "In our tests on seven magnetic oxides of Ti or V, HSE06's gap was 0.9 to 2.2 eV wider than the measured one."}, "notes": ["The least direct gap is taken within one spin.", "HSE06's band edges were sought on its k-mesh, at points where the ground state's bands lie at or near their edges, and where its own levels pointed to a narrower gap. So a place that symmetry doesn't fix is usually taken from those bands, and is only rough.", "HSE06 can hold up moments and open a false gap in a compound that is really a metal, as many with one d electron or a mixed valence are.", "Coordinates of k are in the reciprocal axes of the conventional cell.", "The remaining notes are on the crystal's structure and ground state.", "r²SCAN+U can choose the wrong magnetic order, or give one to a crystal that really has none.", "With a U, an order of the d orbitals can distort a crystal far more than it really does."], "values": {"band_gap_eV": 2.04, "gap_type": "indirect", "valence_top_at": "zone-boundary point k = (0.5, 0, −0.5)", "conduction_bottom_at": "Γ", "least_direct_gap_eV": 2.16, "sizes_of_the_largest_moments_within_atomic_spheres_μB": {"V": 1.5}}, "structure": {"cell": {"a": 4.674, "b": 5.355, "c": 6.579, "alpha": 102.29, "beta": 109.56, "gamma": 90.17}, "sites": [["V", "2i", 0.0643, 0.2159, 0.1902], ["V", "2i", 0.3929, 0.2809, 0.7957], ["O", "2i", 0.1298, 0.1216, 0.9091], ["O", "2i", 0.2635, 0.6239, 0.9031], ["F", "2i", 0.0907, 0.241, 0.4927], ["F", "2i", 0.3359, 0.5304, 0.2997], ["F", "2i", 0.4531, 0.0405, 0.2932]], "relaxed_in": "r²SCAN+U (U = 1 eV on V)", "starting_structure": "a guess, made by putting other elements into another crystal's structure, and relaxing or resizing it with learned potentials"}, "ground_state": {"method": "r²SCAN+U", "program": "dft", "energy_above_hull_meV_per_atom": 8, "band_gap_eV": 0.63, "magnetic_order": "ferromagnetic"}, "notes_on_the_results": {"notes": ["Both edges belong to the majority spin.", "The remaining notes are on the crystal's structure and ground state.", "The crystal's relaxation began in space group C2/c with 14 atoms in the primitive cell, and didn't keep that symmetry."]}, "run_times": {"this_property": ["HSE06 single point with band energies (14 atoms, 48 k-points, bands at 10 k-points, spin-polarised): 85 s on 16 vCPUs (AMD EPYC)."]}}